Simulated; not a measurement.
{"formula": "ZnIr2S4", "space_group": "Fd-3m", "property": "relaxed structure and formation energy", "method": {"name": "r²SCAN", "program": "dft", "known_error": "On compounds other than oxides and halides in our tests, it missed measured formation enthalpies by 0.06 eV per atom and volumes by 1.6% on average. Its competing phases and elements may have used any of our builds. Put on one zero, their energies agreed within 0.13 meV per atom in nine of ten, but about one magnetic run in fifty ended in another state."}, "notes": ["A learned potential took the relaxation's first steps, and DFT finished it. No distortion of lower symmetry was looked for, except any that an order of spins or orbitals brings, so the crystal may be unstable against one.", "The values with spin–orbit coupling rest on a further run, with no atom moved. All the others leave it out.", "The hull is built from a list of measured and predicted phases of these elements, in the same method. Most of those were relaxed by a learned potential and then loosely by DFT, which in a few left the potential's cell as it was.", "In our tests the cohesive energies of 22 transition metals missed by 0.4 eV per atom on average, and a compound carries its elements' errors in proportion.", "The formation energy is relative to hcp Zn, fcc Ir and orthorhombic S₈.", "Our list of phases has no other structure of this formula, so none was compared.", "The gap in r²SCAN is typically 20 to 30% too narrow, by our tests."], "structure": {"origin_choice": 2, "cell": {"a": 9.996}, "sites": [["Zn", "8a", 0.125, 0.125, 0.125], ["Ir", "16d", 0.5, 0.5, 0.5], ["S", "32e", 0.2633, 0.2633, 0.2633]], "relaxed_in": "r²SCAN", "before_relaxation": {"source": "a calculated one from the Open Quantum Materials Database", "space_group": "Fd-3m", "origin_choice": 2, "cell": {"a": 10.043}, "sites": [["Zn", "8a", 0.125, 0.125, 0.125], ["Ir", "16d", 0.5, 0.5, 0.5], ["S", "32e", 0.2639, 0.2639, 0.2639]]}}, "values": {"formation_energy_eV_per_atom": -0.639, "energy_above_hull_meV_per_atom": 3, "cohesive_energy_eV_per_atom": 4.57, "band_gap_eV": 1.26, "gap_is_direct": true, "least_direct_gap_eV": 1.26, "density_g_per_cm3": 7.69, "volume_Å3_per_atom": 17.84, "magnetic_order": "none", "formation_energy_with_spin_orbit_eV_per_atom": -0.641, "band_gap_with_spin_orbit_eV": 1.29, "least_direct_gap_with_spin_orbit_eV": 1.29, "dimensions_of_bonding": 3, "is_polar": false, "nearest_neighbours_Å": {"Ir–S": 2.37, "Zn–S": 2.39}, "neighbours": {"Zn": "4 S at 2.39 Å [ZnS₄ tetrahedron]", "Ir": "6 S at 2.37 Å [IrS₆ octahedron, angles 83 to 97°]", "S": "3 Ir at 2.37 Å and 1 Zn at 2.39 Å"}, "shortest_distances_of_other_pairs_Å": {"Ir–Ir": 3.53}, "lowest_mixture_of_other_formulas": [{"formula": "Ir2S3", "space_group": "Pbcn", "share_of_atoms": 0.714, "formation_energy_eV_per_atom": -0.505, "structure_is_from": "the Materials Project"}, {"formula": "ZnS", "space_group": "F-43m", "share_of_atoms": 0.286, "formation_energy_eV_per_atom": -0.982, "structure_is_from": "the Materials Project"}], "energy_above_that_mixture_meV_per_atom": 3}, "notes_on_the_results": {"notes": ["Through its 4 S, Zn shares corners with 12 Ir. Through its 6 S, Ir shares edges with 6 Ir, and corners with 6 Zn.", "No moments survive from a start with parallel spins.", "The band gap is direct, at a point near k = (0.94, 0, 0). Here k is in the reciprocal axes of the conventional cell."]}, "run_times": {"relaxation_and_ground_state": ["The learned potential PET-MAD, first guess at the structure, which DFT may not use (14 atoms): 17 s on 4 vCPUs (AMD EPYC).", "r²SCAN single point, 3 runs (14 atoms): from 5 s (3×3×3 k-mesh) to 14 s (4×4×4 k-mesh, spin-polarised) on 4 vCPUs (AMD EPYC), summing to 31 s.", "r²SCAN relaxation (14 atoms, 4×4×4 k-mesh, 5 steps): 12 s on 4 vCPUs (AMD EPYC).", "r²SCAN single point with band energies, 5 runs (14 atoms, 4×4×4 k-mesh): from 6 s (bands at 6 k-points) to 9 s (bands at 20 k-points) on 4 vCPUs (AMD EPYC), summing to 38 s.", "r²SCAN+SOC single point with band energies (14 atoms, 3×3×3 k-mesh, bands at 7 k-points): 13 s on 4 vCPUs (AMD EPYC).", "Together these used 7.4 vCPU-minutes."]}}